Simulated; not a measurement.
{"formula": "Ba2Ca3Al3Ge4", "space_group": "P-62m", "property": "Bader charges", "method": {"name": "r²SCAN, with Bader's analysis of the density", "program": "our DFT code", "known_error": "In our tests on over 100 crystals, our DFT code's and VASP's mean charges of an element differed by 0.01 e in the median, and by about 0.3 e at most, in perchlorates, where our DFT code's match a calculation with all the electrons."}, "notes": ["Sites are numbered by element in the order of the structure's list, and are given only where an element's atoms differ by 0.05 e or more.", "A Bader charge is not an oxidation state: in a salt it's usually smaller, and in an alloy it also counts how the atoms share the space.", "Our own script averages the atoms' charges, and gives any maximum of the density on a bond between two like atoms of a non-metal or metalloid to those atoms.", "Electrons between the atoms, as in an electride, count as an atom's unless the density has a maximum there."], "values": {"mean_charges_e": {"Ba": 1.2, "Ca": 1.36, "Al": 0.81, "Ge": -2.22}, "charges_of_unlike_sites_e": {"Ge1": -2.46, "Ge2": -2.15}, "mean_basin_volumes_Å3": {"Ba": 30.2, "Ca": 16.0, "Al": 18.9, "Ge": 41.4}}, "structure": {"cell": {"a": 9.407, "c": 4.315}, "sites": [["Ba", "2c", "1/3", "2/3", 0], ["Ca", "3g", 0.2434, 0, 0.5], ["Al", "3f", 0.7312, 0, 0], ["Ge", "1a", 0, 0, 0], ["Ge", "3g", 0.594, 0, 0.5]], "relaxed_in": "r²SCAN", "starting_structure": "a calculated one, made by putting other elements into a structure from the Materials Project or the Crystallography Open Database and relaxing it with the learned potential PET-OMat"}, "ground_state": {"method": "r²SCAN", "program": "our DFT code", "energy_above_hull_meV_per_atom": 21, "magnetic_order": "none"}, "run_times": {"this_property": ["Our DFT code, r²SCAN single point with Bader charges (12 atoms, 324 k-points): 42 s on 4 vCPUs (AMD EPYC)."]}}